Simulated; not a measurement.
{"material": "amorphous SiO₂/largely crystalline HfO₂ with an oxide layer of 75% Li and 25% Ta", "family": "dipole layers between amorphous silica and largely crystalline hafnia", "design": {"dopant": "Ta", "codopant": "Li", "share": 75}, "added_cations_1e14_per_cm2": {"Li": 5.44, "Ta": 1.81}, "method": "Learned potentials made this structure. NEP89 quenched the two films, and PET-MAD relaxed them, and then, with every mass set to 25 u, melted the middle of the stack at 5000 K, held it at 3200 K for 4.5 ps, cooled it to 1400 K in 9 ps and then to 100 K, and relaxed it. r²SCAN at 500 eV (PAW, Γ point, dipole correction) then relaxed it for up to 12 steps, towards 0.12 eV/Å. Atoms tagged 0 stayed where the potentials put them, and those tagged 2 moved as one body. The undoped stacks' and crystalline oxides' values were calculated beforehand in the DFT code, with the same PAW files. A threshold shift is the vacuum step of a blank, which is the same stack with a layer of HfO₂, less this stack's.", "check_against_measurements": "This method missed its check: for six elements, differences between mean shifts were 0.32 V off, where 0.25 was allowed and predicting no change gives 0.44. That supports a large change's direction, and not its size. The other quantities are unchecked. No measured shift was compared for Li.", "limits": "There is no silicon channel, gate metal or fixed charge, and the layer was put at the interface by hand. The potentials have no explicit long-range electrostatics. PET-MAD's energies favour large dipoles more than r²SCAN's do, so it probably exaggerates differences between layers. The slab's free faces can set its gap. The melt's height is fixed by an assumed volume for each oxide, which the added thickness mostly repeats.", "note": "This is one small glass. Its step scatters from glass to glass by 0.6 to 1.2 V, depending on the layer, so only the mean of many is a prediction. A state's shares are as the DFT code divides it among the atoms, and another division would give other shares.", "zero_of_the_shifts": "The blank only adds HfO₂ to HfO₂, which should shift nothing, yet its vacuum step lies 0.26 ± 0.05 V from that of the stack with no layer, for an unknown cause. So the zero of these shifts is unsure by about that much, and those from the blank were mostly more negative than the measured ones.", "threshold_shift_of_all_cells_V": {"mean": -0.899, "standard_error": 0.077, "cells": 127, "mean_from_the_stack_with_no_layer": -0.644}, "r2SCAN": {"vacuum_step_hafnia_less_silica_eV": -0.688, "slab_gap_eV": 3.459, "highest_filled_state_shares": {"O": 0.94, "Si": 0.0, "Hf": 0.04, "Li": 0.02, "Ta": 0.0}, "lowest_empty_state_shares": {"O": 0.33, "Si": 0.02, "Hf": 0.11, "Li": 0.01, "Ta": 0.54}, "threshold_shift_V": -0.402, "largest_force_left_eV_per_angstrom": 0.104, "dopants": {"Li": {"effective_coordination_number": 2.99, "oxygen_bond_angstrom": 1.977, "share_of_its_oxygens_on_Si": 0.62, "share_of_its_oxygens_on_Hf": 0.5}, "Ta": {"effective_coordination_number": 5.13, "oxygen_bond_angstrom": 1.971, "share_of_its_oxygens_on_Si": 0.36, "share_of_its_oxygens_on_Hf": 0.73}}, "Si_O_Si_bridges": 43, "oxygens_on_one_Si": 10, "O_O_bonds": 0}, "structure_from_the_learned_potentials": {"cell_angstrom": [10.5, 10.5, 28.0], "elements": "O O O Si O O Si Si O O O O O O Si O O Si Si O O O Si O O Si Si Si Si O O O Si Si O O O O O O O O O Si O Si O O O O O O Si Si Si O Si O Si O Si O O Si O Si Si O O O O O O O Hf Hf O O O Hf O O O Hf O Hf Hf O O O O Hf O Hf O O Hf O Hf O Hf O O Hf O Hf O O O O O O Hf O O O O Hf Hf Hf O O O O O Hf O Hf O O O Hf Hf Hf O O Hf O Hf O O O O O Li O O Ta O Li Li Li O O O Ta O Li Li O", "tags": "0101010001001100011110011111000000101000011100110011001110000000111100112121111221111222211111112111122221221222211122112221111212112112212211211111111111111111", "positions_angstrom": [[1.491, 1.993, 8.75], [2.452, 4.077, 10.342], [9.067, 2.102, 5.244], [0.883, 9.1, 13.692], [9.126, 8.83, 7.402], [2.754, 6.437, 16.53], [10.117, 4.784, 8.126], [3.852, 3.66, 6.413], [1.049, 8.034, 7.468], [5.209, 8.462, 10.133], [8.272, 7.332, 5.401], [5.706, 0.946, 7.971], [7.236, 2.134, 9.709], [0.276, 10.13, 9.006], [5.2, 6.271, 7.028], [8.322, 10.027, 5.206], [3.523, 3.583, 7.973], [0.57, 1.052, 9.712], [1.677, 1.337, 12.637], [6.226, 4.947, 10.077], [7.088, 9.078, 12.161], [2.605, 4.09, 5.501], [10.39, 8.672, 8.404], [1.265, 0.821, 11.152], [8.474, 6.263, 11.238], [8.398, 2.169, 10.887], [6.189, 9.547, 10.873], [7.274, 5.083, 11.231], [1.323, 4.971, 5.875], [8.034, 4.657, 5.598], [4.728, 7.453, 6.022], [4.507, 6.543, 8.475], [7.152, 0.854, 8.722], [3.943, 8.838, 6.318], [2.708, 7.638, 10.139], [4.949, 4.838, 6.323], [10.038, 4.936, 9.704], [9.481, 3.463, 7.422], [6.614, 1.457, 5.525], [8.233, 0.871, 7.503], [0.058, 4.29, 5.136], [7.213, 10.059, 9.682], [3.264, 1.605, 12.564], [3.987, 7.936, 9.178], [1.112, 4.947, 7.503], [1.286, 8.006, 5.856], [9.726, 1.899, 10.036], [4.003, 2.065, 10.0], [4.82, 10.1, 5.891], [6.773, 6.34, 7.289], [4.885, 7.21, 14.874], [10.055, 7.69, 9.647], [9.26, 3.594, 5.805], [5.319, 1.043, 6.381], [2.768, 2.952, 9.288], [9.746, 9.034, 13.471], [4.498, 1.668, 11.523], [9.29, 6.03, 7.486], [9.034, 8.709, 5.777], [0.013, 8.662, 5.128], [8.076, 6.075, 6.405], [2.578, 8.879, 5.467], [1.52, 6.485, 5.378], [8.101, 0.973, 5.88], [1.754, 8.417, 12.497], [2.195, 7.115, 11.626], [9.946, 6.347, 10.53], [0.735, 6.289, 11.519], [3.565, 8.89, 7.897], [4.25, 2.17, 5.985], [8.228, 1.15, 12.11], [5.525, 2.776, 12.07], [6.805, 5.368, 22.166], [5.988, 4.088, 14.95], [4.093, 5.606, 22.266], [5.828, 0.348, 15.811], [6.614, 5.264, 12.7], [2.191, 3.857, 18.831], [7.891, 6.706, 14.823], [4.21, 1.703, 22.305], [8.117, 0.254, 22.308], [9.259, 0.801, 14.606], [6.87, 3.614, 18.826], [8.645, 9.405, 18.418], [10.372, 6.23, 16.536], [6.874, 7.296, 21.479], [1.311, 3.562, 20.696], [5.171, 7.318, 22.699], [10.391, 3.486, 22.285], [10.477, 8.848, 18.194], [7.548, 5.398, 16.986], [6.914, 3.22, 13.477], [5.237, 8.927, 16.806], [8.18, 2.131, 17.946], [8.276, 1.273, 19.856], [4.212, 9.992, 14.721], [9.467, 9.076, 22.101], [1.558, 8.436, 15.066], [6.533, 7.251, 16.241], [7.726, 7.897, 17.688], [5.948, 4.078, 16.927], [7.933, 8.054, 22.872], [8.22, 6.178, 20.335], [9.083, 5.105, 21.859], [5.6, 1.952, 20.872], [2.669, 2.253, 17.543], [2.624, 2.112, 21.224], [4.803, 5.393, 20.451], [9.35, 3.24, 16.714], [2.239, 5.018, 21.703], [2.888, 10.495, 22.465], [8.392, 9.009, 20.39], [6.295, 3.874, 20.717], [1.372, 2.171, 16.129], [2.521, 0.797, 18.883], [1.925, 6.766, 18.99], [10.166, 6.765, 22.345], [4.082, 8.932, 21.935], [8.949, 5.251, 15.65], [1.15, 7.59, 17.218], [4.54, 3.653, 22.78], [5.401, 0.013, 22.425], [7.928, 3.293, 21.764], [6.597, 2.115, 16.707], [3.224, 9.361, 20.158], [3.383, 5.533, 18.136], [4.206, 0.972, 16.982], [9.294, 1.797, 21.642], [8.894, 3.756, 14.221], [0.115, 0.348, 22.253], [5.245, 6.035, 17.499], [10.3, 2.366, 14.957], [6.737, 0.113, 20.8], [4.188, 9.982, 18.463], [8.157, 3.652, 11.533], [2.786, 7.346, 22.161], [1.596, 0.216, 20.732], [8.571, 0.399, 17.177], [1.203, 6.823, 20.954], [5.708, 8.767, 20.532], [0.276, 1.814, 20.15], [0.021, 5.143, 20.319], [0.745, 8.792, 21.068], [6.13, 0.058, 18.786], [8.405, 6.213, 18.543], [6.641, 1.198, 14.14], [7.164, 9.366, 15.023], [3.639, 8.457, 15.539], [4.011, 3.766, 17.188], [4.111, 5.21, 10.623], [1.716, 4.425, 11.965], [7.599, 7.098, 12.992], [5.218, 0.234, 11.373], [0.891, 2.654, 13.185], [1.312, 0.173, 13.707], [8.094, 10.212, 13.597], [3.263, 6.106, 12.235], [5.697, 3.294, 9.496], [4.797, 5.874, 13.43], [2.825, 8.936, 17.266]]}, "structure_after_r2SCAN": {"cell_angstrom": [10.5, 10.5, 28.0], "elements": "O O O Si O O Si Si O O O O O O Si O O Si Si O O O Si O O Si Si Si Si O O O Si Si O O O O O O O O O Si O Si O O O O O O Si Si Si O Si O Si O Si O O Si O Si Si O O O O O O O Hf Hf O O O Hf O O O Hf O Hf Hf O O O O Hf O Hf O O Hf O Hf O Hf O O Hf O Hf O O O O O O Hf O O O O Hf Hf Hf O O O O O Hf O Hf O O O Hf Hf Hf O O Hf O Hf O O O O O Li O O Ta O Li Li Li O O O Ta O Li Li O", "tags": "0101010001001100011110011111000000101000011100110011001110000000111100112121111221111222211111112111122221221222211122112221111212112112212211211111111111111111", "positions_angstrom": [[1.491, 1.993, 8.75], [2.459, 4.075, 10.34], [9.067, 2.102, 5.244], [0.821, 9.204, 13.572], [9.126, 8.83, 7.402], [2.732, 6.666, 16.416], [10.117, 4.784, 8.126], [3.852, 3.66, 6.413], [1.049, 8.034, 7.468], [5.177, 8.458, 10.141], [8.272, 7.332, 5.401], [5.706, 0.946, 7.971], [7.23, 2.154, 9.668], [0.265, 10.138, 8.989], [5.2, 6.271, 7.028], [8.322, 10.027, 5.206], [3.523, 3.583, 7.973], [0.556, 1.059, 9.692], [1.65, 1.424, 12.576], [6.236, 4.956, 9.935], [7.04, 9.104, 12.146], [2.605, 4.09, 5.501], [10.39, 8.672, 8.404], [1.271, 0.83, 11.114], [8.434, 6.302, 11.15], [8.383, 2.214, 10.845], [6.144, 9.564, 10.865], [7.245, 5.118, 11.118], [1.323, 4.971, 5.875], [8.034, 4.657, 5.598], [4.728, 7.453, 6.022], [4.507, 6.543, 8.475], [7.152, 0.854, 8.722], [3.943, 8.838, 6.318], [2.671, 7.628, 10.096], [4.949, 4.838, 6.323], [10.053, 4.941, 9.702], [9.481, 3.463, 7.422], [6.614, 1.457, 5.525], [8.233, 0.871, 7.503], [0.058, 4.29, 5.136], [7.184, 10.064, 9.681], [3.237, 1.705, 12.536], [3.972, 7.929, 9.171], [1.112, 4.947, 7.503], [1.286, 8.006, 5.856], [9.717, 1.914, 10.014], [3.965, 2.028, 9.954], [4.82, 10.1, 5.891], [6.773, 6.34, 7.289], [4.833, 7.368, 14.71], [10.066, 7.7, 9.644], [9.26, 3.594, 5.805], [5.319, 1.043, 6.381], [2.758, 2.952, 9.276], [9.691, 9.145, 13.372], [4.46, 1.684, 11.482], [9.29, 6.03, 7.486], [9.034, 8.709, 5.777], [0.013, 8.662, 5.128], [8.076, 6.075, 6.405], [2.578, 8.879, 5.467], [1.52, 6.485, 5.378], [8.101, 0.973, 5.88], [1.69, 8.509, 12.376], [2.152, 7.158, 11.596], [9.931, 6.358, 10.515], [0.7, 6.309, 11.526], [3.565, 8.89, 7.897], [4.25, 2.17, 5.985], [8.174, 1.201, 12.058], [5.508, 2.812, 11.934], [6.561, 5.588, 21.938], [5.799, 4.221, 14.76], [3.848, 5.825, 22.038], [5.771, 0.5, 15.82], [6.531, 5.325, 12.551], [2.042, 4.07, 18.652], [7.82, 6.857, 14.619], [3.965, 1.922, 22.077], [7.872, 0.473, 22.08], [9.224, 0.896, 14.535], [6.734, 3.838, 18.65], [8.557, 9.581, 18.221], [10.325, 6.402, 16.288], [6.63, 7.515, 21.251], [1.066, 3.781, 20.468], [4.927, 7.538, 22.47], [10.146, 3.705, 22.057], [10.39, 9.059, 17.989], [7.459, 5.569, 16.759], [6.828, 3.303, 13.393], [5.101, 9.054, 16.699], [8.078, 2.359, 17.788], [8.044, 1.48, 19.662], [4.195, 10.146, 14.603], [9.223, 9.295, 21.873], [1.488, 8.531, 14.924], [6.471, 7.436, 16.053], [7.674, 8.064, 17.498], [5.832, 4.289, 16.747], [7.689, 8.273, 22.644], [7.976, 6.398, 20.106], [8.839, 5.324, 21.631], [5.356, 2.171, 20.644], [2.563, 2.483, 17.365], [2.379, 2.331, 20.995], [4.559, 5.612, 20.223], [9.273, 3.423, 16.541], [1.994, 5.237, 21.474], [2.643, 10.714, 22.237], [8.148, 9.228, 20.162], [6.05, 4.093, 20.489], [1.295, 2.398, 15.936], [2.343, 1.033, 18.691], [1.783, 6.95, 18.815], [9.922, 6.984, 22.117], [3.838, 9.152, 21.707], [8.884, 5.421, 15.454], [1.067, 7.762, 17.031], [4.296, 3.872, 22.552], [5.156, 0.232, 22.197], [7.684, 3.512, 21.536], [6.493, 2.342, 16.569], [2.962, 9.559, 19.947], [3.313, 5.735, 18.043], [4.07, 1.178, 16.8], [9.05, 2.017, 21.414], [8.786, 3.875, 14.062], [-0.129, 0.567, 22.024], [5.181, 6.23, 17.363], [10.202, 2.513, 14.81], [6.492, 0.332, 20.571], [3.966, 10.18, 18.288], [8.136, 3.706, 11.449], [2.542, 7.565, 21.933], [1.352, 0.435, 20.504], [8.379, 0.607, 17.023], [0.958, 7.042, 20.726], [5.463, 8.986, 20.304], [0.023, 2.038, 19.897], [-0.228, 5.361, 20.073], [0.5, 9.011, 20.84], [5.933, 0.265, 18.522], [8.222, 6.378, 18.338], [6.605, 1.294, 14.098], [7.098, 9.472, 14.997], [3.582, 8.616, 15.385], [3.913, 3.991, 17.071], [4.079, 5.208, 10.669], [1.654, 4.434, 11.943], [7.461, 7.196, 12.815], [5.164, 0.24, 11.364], [0.83, 2.75, 13.04], [1.277, 0.265, 13.641], [8.032, 10.301, 13.565], [3.216, 6.161, 12.227], [5.662, 3.278, 9.523], [4.762, 5.902, 13.427], [2.676, 9.164, 17.071]]}, "run_times": ["melt and quench of 2 cells with the learned potential PET-MAD, 64 runs (160 atoms): 2,686 to 5,239 s each on 4 vCPUs (AMD EPYC, Intel Xeon).", "r²SCAN relaxation, 127 runs (160 atoms): 99 to 911 s each on 16 vCPUs (AMD EPYC, Intel Xeon).", "HSE06 single point, 3 runs (160 atoms): 622 to 738 s each on 16 vCPUs (Intel Xeon)."]}